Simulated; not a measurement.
{"material": "amorphous In₈₅Si₈Mg₇ oxide", "family": "amorphous oxide semiconductors", "design": {"base": "In", "second": "Mg", "second_percent": 7, "third": "Si", "third_percent": 8, "fourth": null, "fourth_percent": 0}, "nominal_atomic_percent": {"In": 33.93, "Mg": 2.79, "O": 60.08, "Si": 3.19}, "method": "The learned potential PET-MAD-S 1.6 cooled 6 melts of about 100 atoms (starting temperature 3100 to 3700 K) at 69 to 210 K/ps, with its pressure corrected to DFT's, to 45% of their starting temperature, and then to 300 K in a few ps. r²SCAN+rVV10 then relaxed each glass's atoms and volume at 0 K. Springs kept the hot anions from pairing. So fast a quench leaves more disorder than a real glass has, and the composition may really crystallise or unmix. VASP then calculated the cells in r²SCAN+rVV10 at one k-point, without spin. A cell counts as relaxed if no force is over 0.15 eV/Å. A learned potential proposes how the ions follow a strain or a field, and directions in which it slides are pinned. That can leave one cell's modulus a fifth too high. The moduli are Voigt's averages, an upper bound. Neighbours are counted within 1.32 times the cation's usual distance to its three nearest anions, and their means are over the cations. The mean bond length averages each kind of bond's median. The formation energy is from the elements' crystals and molecules, whose runs had their own cutoff and k-meshes, with no correction. The electrons' responses are plain r²SCAN's. ε∞ is from our DFT code, by perturbation theory on a 3×3×3 mesh, with the cells as VASP had relaxed them. The ions' part of κ is VASP's, with Born charges from a finite field at one k-point. The spectrum is VASP's, of independent electrons on a 3×3×3 mesh, with the empty bands raised by HSE06's shift. Tauc's line is fitted where α is 30,000 to 200,000 per cm, and no gap is given where it ends well below the cells' lowest transitions. The index is at 633 nm, from our DFT code's ε∞, with that spectrum's dispersion.", "check_against_measurements": {"summary": "Against measurements on dense films and bulk glasses of oxides and oxynitrides, this method's mean error, and its root-mean-square error in a change, were: density 1% low and 5% (45 cases); Young's modulus 18% low and 21% (29 cases); index 1% high and 3% (34 cases); dielectric constant κ 3% low and 37% (76 cases); Tauc gap 13% low and 23% (31 cases, and 1 with no value). Over amorphous materials of all sorts, they were 1% high and 2% for 50 bond lengths, and 1% high and 13% for 53 coordination numbers. No formation energy or thermal conductivity was compared. Those cases had ε∞ from VASP's finite field at one k-point, so the index and κ with our DFT code's ε∞ haven't been compared with measurements.", "properties": {"density": {"bar": "met", "least_change_taken_as_resolved": "12%"}, "Young's modulus": {"bar": "missed, with an error in a change of 21% (23% among films), against a bar of 11% and 64% for predicting no change", "least_change_taken_as_resolved": "26%"}, "refractive index": {"bar": "missed, with an error in a change of 4.1% among films, against a bar of 3.5% and 19% for predicting no change", "least_change_taken_as_resolved": "7%"}, "dielectric constant κ": {"bar": "missed, with an error in a change of 37% (45% among films), against a bar of 15% and 90% for predicting no change", "least_change_taken_as_resolved": "57%"}, "mean bond length": {"bar": "missed, with an error in a change of 2.7% among films, against a bar of 2% and 22% for predicting no change", "least_change_taken_as_resolved": "4%"}, "mean coordination number": {"bar": "missed, with an error in a change of 13% (15% among films), against a bar of 10% and 69% for predicting no change", "least_change_taken_as_resolved": "17%"}}}, "density_g_per_cm3": {"mean": 6.301, "standard_error": 0.026, "cells": 6}, "youngs_modulus_gpa": {"mean": 108.97, "standard_error": 2.796, "cells": 6}, "refractive_index": {"mean": 2.101, "standard_error": 0.005, "cells": 4}, "static_dielectric_constant": {"mean": 14.763, "standard_error": 0.602, "cells": 4}, "mean_coordination": {"mean": 5.396, "standard_error": 0.027, "cells": 6}, "mean_bond_length_angstrom": {"mean": 2.118, "standard_error": 0.002, "cells": 6}, "formation_energy_ev_per_atom": {"mean": -1.952, "standard_error": 0.004, "cells": 6}, "reuss_lower_bound_on_youngs_modulus_gpa": 103.489, "neighbours": {"In": {"O": {"number": 5.564, "median_distance_angstrom": 2.156}}, "Mg": {"O": {"number": 4.882, "median_distance_angstrom": 2.038}}, "O": {"In": {"number": 3.144, "median_distance_angstrom": 2.156}, "Mg": {"number": 0.23, "median_distance_angstrom": 2.038}, "Si": {"number": 0.213, "median_distance_angstrom": 1.638}}, "Si": {"O": {"number": 4.053, "median_distance_angstrom": 1.638}}}, "notes_on_the_results": {"remarks": ["1 of the 6 melts showed Bragg peaks at first, and ended amorphous only when cooled again, faster.", "HSE06's highest filled and lowest empty levels at Γ, which may be a defect's, lie 2.27, 2.38, 2.16, 2.47 eV apart in the cells. It puts the six levels on each side of the gap 1.06 eV further apart, on average, than r²SCAN does.", "No Tauc gap is given, since the fitted line ends below the cells' lowest transitions.", "The cells' own indices are 2.115, 2.097, 2.098, 2.094, and those cells' mean density is 6.281 g/cm³."]}, "run_times": ["r²SCAN response to a field in our DFT code, 4 runs (100 to 101 atoms): 28 to 32 s each on one H100."]}